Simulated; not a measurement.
{"formula": "Re6IrPd", "space_group": "P-6m2", "property": "Bader charges", "method": {"name": "r²SCAN, with Bader's analysis of the density", "program": "our DFT code", "known_error": "In our tests on over 100 crystals, our DFT code's and VASP's mean charges of an element differed by 0.01 e in the median, and by about 0.3 e at most, in perchlorates, where our DFT code's match a calculation with all the electrons."}, "notes": ["A Bader charge is not an oxidation state: in a salt it's usually smaller, and in an alloy it also counts how the atoms share the space.", "Our own script averages the atoms' charges, and gives any maximum of the density on a bond between two like atoms of a non-metal or metalloid to those atoms.", "Electrons between the atoms, as in an electride, count as an atom's unless the density has a maximum there.", "The values leave out spin–orbit coupling."], "values": {"mean_charges_e": {"Re": 0.24, "Ir": -0.88, "Pd": -0.56}, "mean_basin_volumes_Å3": {"Re": 14.2, "Ir": 16.5, "Pd": 14.5}}, "structure": {"cell": {"a": 5.534, "c": 4.385}, "sites": [["Re", "3j", 0.5061, 0.4939, 0], ["Re", "3k", 0.8263, 0.1737, 0.5], ["Ir", "1a", 0, 0, 0], ["Pd", "1d", "1/3", "2/3", 0.5]], "relaxed_in": "r²SCAN", "starting_structure": "a calculated one from the Open Quantum Materials Database"}, "ground_state": {"method": "r²SCAN", "program": "our DFT code", "energy_above_hull_meV_per_atom": 0, "magnetic_order": "none"}, "run_times": {"this_property": ["Our DFT code, r²SCAN single point with Bader charges (8 atoms, 891 k-points): 54 s on 4 vCPUs (Intel Xeon)."]}}